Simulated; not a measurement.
{"formula": "GdRhIn2", "space_group": "Cmcm", "property": "surface energy and work function", "of": {"face": "(0 1 0)", "termination": "Gd, with 2 In at 0.79 Å beneath it as cut"}, "method": {"name": "r²SCAN on a slab", "program": "dft", "known_error": "In our r²SCAN tests on four faces of Fe and Ni, work functions were 0.25 to 1.0 eV too low, and Fe's mean surface energy matched measurement; other magnets' are untested."}, "notes": ["The slab was started in the crystal's magnetic order, and no other was tried at the face.", "The surface stress is rough: in our test on one face of a metal, it went from 0.8 to 1.9 N/m with the mesh and the thickness.", "The moments are sizes, for each element's outermost atoms, however deep those lie. Each is within a sphere whose radius is about 0.4 of its atom's shortest bond, so a change in that bond at the face changes the value by that alone.", "The cut breaks 23.3 Gd–In (3.46 Å), 5.8 Gd–Rh (2.85 Å) and 5.8 In–In (3.06 Å) bonds per nm², for the two new faces together.", "The slab is bare and stoichiometric. A learned potential (PET-OMat, with Tb for Gd) chose its cut and starting positions, from which r²SCAN relaxed it. A reconstruction may have been missed, and no other thickness was tried.", "The remaining notes are on the crystal's structure and ground state.", "r²SCAN can choose the wrong magnetic order in a metal."], "values": {"surface_energy_J_per_m2": 1.01, "work_function_eV": 3.29, "tensile_surface_stress_averaged_over_directions_N_per_m": 1.2, "outer_atoms_move_out_from_slab_middle_A": {"Gd": -0.27}, "moment_within_spheres_of_topmost_atoms_μB": {"Gd": 7.1}, "their_moment_within_spheres_in_the_crystal_μB": {"Gd": 7.1}}, "structure": {"cell": {"a": 4.412, "b": 10.176, "c": 7.794}, "sites": [["Gd", "4c", 0, 0.0671, 0.25], ["Rh", "4c", 0, 0.7874, 0.25], ["In", "8f", 0, 0.355, 0.0507]], "relaxed_in": "r²SCAN", "starting_structure": "a calculated one from the Materials Project", "slab": {"atoms": 24, "thickness_A": 15.3, "surface_cell": {"a": 4.41, "b": 7.79, "gamma": 90.0}}}, "ground_state": {"method": "r²SCAN", "program": "dft", "energy_above_hull_meV_per_atom": 0, "magnetic_order": "ferromagnetic"}, "run_times": {"this_property": ["The learned potential PET-OMat, first guess at the structure, which DFT may not use (8 atoms): 9 s on 4 vCPUs (AMD EPYC).", "The learned potential PET-OMat, screening and relaxations of candidate slabs, 3 runs (at most 96 atoms): from 28 s (1 face) to 2.7 min (14 faces) on 16 vCPUs (AMD EPYC), summing to 3.7 min.", "r²SCAN relaxation in a fixed cell, 3 runs (spin-polarised, cell with vacuum): from 53 s (16 atoms, 81 k-points, 4 steps) to 96 s (40 atoms, 20 k-points, 5 steps) on 16 vCPUs (AMD EPYC), summing to 3.7 min.", "r²SCAN single point, 6 runs (spin-polarised): from 27 s (8 atoms, 1,183 k-points) to 2.0 min (40 atoms, 42 k-points, cell with vacuum) on 16 vCPUs (AMD EPYC), summing to 5.7 min.", "Together these used 3.5 vCPU-hours.", "These runs were for 3 cuts of its faces together."]}}